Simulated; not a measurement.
{"formula": "MnTiV2O6", "space_group": "P1", "property": "electronic permittivity and Born charges", "method": {"name": "HSE06 perturbation theory, with the ions held, on the structure from r²SCAN+U (U = 1.7 eV on Mn, 1.4 eV on Ti and 1 eV on V), in its magnetic order", "program": "dft", "known_error": "In our tests of HSE06 on 15 magnetic insulators, beside four in which it gave no value or didn't finish, the electronic permittivity was typically 6% from the measured one, and no crystal's mean error was much over 10%, except in two compounds of Eu, whose values were 20 and 51% too high."}, "notes": ["The indices and the reflectance, at normal incidence, hold well below the gap and above the vibrations, and the polarisability is by Clausius and Mossotti's relation. A single permittivity is a mean over directions, and the single index and the reflectance follow from the mean electronic permittivity. The principal indices are listed lowest first, and the birefringence is their spread.", "Tensors have x along a and y in the plane of a and b, and a Born tensor is that of the atom at its site's listed position, with a row for each direction of the field. An element's sites are numbered in the structure's order.", "The structure's stability wasn't tested in HSE06.", "The remaining notes are on the crystal's structure and ground state.", "In our tests on oxides, the gap in r²SCAN with a U missed measured ones by 0.5 eV on average, and was about as often too wide as too narrow.", "r²SCAN+U can choose the wrong magnetic order, or give one to a crystal that really has none.", "With a U, an order of the d orbitals can distort a crystal far more than it really does."], "caution": "Some of these results are doubtful; see the notes after them.", "values": {"electronic_permittivity": 5.44, "refractive_index": 2.33, "principal_refractive_indices": [2.263, 2.355, 2.379], "birefringence": 0.116, "reflectance_below_the_gap": 0.16, "electronic_polarisability_Å3_per_formula_unit": 15.0, "electronic_permittivity_tensor": [[5.55, -0.01, 0.04], [-0.01, 5.56, -0.21], [0.04, -0.21, 5.22]], "born_charges_e": [{"site": "Mn", "mean": 2.51, "tensor": [[2.58, 0.08, 0.06], [-0.07, 2.52, -0.06], [0.01, -0.01, 2.43]]}, {"site": "Ti", "mean": 5.39, "tensor": [[5.77, 0.01, -0.1], [-0.13, 5.84, -0.02], [0.2, -0.21, 4.55]]}, {"site": "V1", "mean": 3.89, "tensor": [[3.61, -0.31, -0.06], [-0.13, 3.56, -0.35], [-0.25, -0.3, 4.48]]}, {"site": "V2", "mean": 3.44, "tensor": [[3.93, 0.31, 0.29], [0.34, 3.64, -0.24], [0.15, -0.41, 2.74]]}, {"site": "O1", "mean": -2.33, "tensor": [[-2.62, 0.27, -0.03], [0.29, -1.83, -0.53], [-0.12, -0.43, -2.53]]}, {"site": "O2", "mean": -2.64, "tensor": [[-2.66, -0.32, 0.99], [-0.32, -2.93, 0.5], [1.17, 0.64, -2.33]]}, {"site": "O3", "mean": -2.62, "tensor": [[-2.72, 0.44, -0.25], [0.66, -2.95, -0.86], [-0.09, -0.98, -2.2]]}, {"site": "O4", "mean": -2.47, "tensor": [[-1.96, 0.09, 0.41], [0.07, -3.02, 0.58], [0.46, 0.56, -2.43]]}, {"site": "O5", "mean": -2.46, "tensor": [[-2.62, -0.56, -0.4], [-0.68, -2.4, 0.28], [-0.55, 0.31, -2.36]]}, {"site": "O6", "mean": -2.7, "tensor": [[-3.32, 0, -0.92], [-0.03, -2.43, 0.71], [-0.98, 0.83, -2.35]]}]}, "structure": {"cell": {"a": 5.09, "b": 5.098, "c": 5.462, "alpha": 89.73, "beta": 62.58, "gamma": 60.58}, "sites": [["Mn", "1a", 0, 0, 0], ["Ti", "1a", 0.9942, 0.5055, 0.5253], ["V", "1a", 0.5825, 0.707, 0.1324], ["V", "1a", 0.5826, 0.203, 0.6313], ["O", "1a", 0.0756, 0.5893, 0.8379], ["O", "1a", 0.0921, 0.7953, 0.3506], ["O", "1a", 0.4466, 0.1263, 0.3555], ["O", "1a", 0.5, 0.9173, 0.8358], ["O", "1a", 0.7552, 0.329, 0.8288], ["O", "1a", 0.7656, 0.4395, 0.3548]], "relaxed_in": "r²SCAN+U (U = 1.7 eV on Mn, 1.4 eV on Ti and 1 eV on V)", "starting_structure": "a calculated one from the Alexandria database"}, "ground_state": {"method": "r²SCAN+U", "program": "dft", "energy_above_hull_meV_per_atom": 29, "magnetic_order": "ferrimagnetic"}, "notes_on_the_results": {"notes": ["Where the gap without exact exchange is narrow or closed, as it is here, HSE06's electronic permittivity can be far off.", "The remaining notes are on the crystal's structure and ground state.", "The crystal's relaxation began in space group R3 with 10 atoms in the primitive cell, and didn't keep that symmetry."]}, "run_times": {"this_property": ["HSE06 single point (10 atoms, 100 k-points, spin-polarised): 8.9 min on 16 vCPUs (Intel Xeon).", "HSE06 DFPT permittivity and Born charges with their ground state (10 atoms, 100 k-points, further k-points of its own for the field's response, spin-polarised): 8.1 min on 32 vCPUs (Intel Xeon).", "Together these used 6.7 vCPU-hours."]}}